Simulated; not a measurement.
{"formula": "V4WMo3", "space_group": "Pmmm", "property": "plasma frequency and Fermi velocity", "method": {"name": "r²SCAN", "program": "The DFT code and BoltzTraP2 26.3.1", "known_error": "In our tests on 28 metals, its plasma frequencies missed the measured ones by 13% in the median and were mostly too high, most of all in the magnets Fe and FeSn, at 1.7 and 2.6 times the measured."}, "notes": ["BoltzTraP2 interpolated the bands from 5336 irreducible k-points. The sums over the Fermi surface are at 300 K, without spin–orbit coupling. The plasma frequency is Drude's, unscreened. All electrons are taken to have one mean free path λ, which isn't calculated. Correlations that make electrons heavier are left out."], "structure": {"cell": {"a": 3.062, "b": 4.326, "c": 8.646}, "sites": [["V", "1a", 0, 0, 0], ["V", "1c", 0, 0, 0.5], ["V", "2r", 0, 0.5, 0.2512], ["W", "1f", 0.5, 0.5, 0], ["Mo", "1h", 0.5, 0.5, 0.5], ["Mo", "2s", 0.5, 0, 0.2494]], "relaxed_in": "r²SCAN", "starting_structure": "a calculated one from the Alexandria database"}, "values": {"plasma_frequency_eV": 7.34, "rms_fermi_velocity_1e5_m_per_s": 6.9, "resistivity_times_mean_free_path_1e-16_ohm_m2": 6.72, "lowest_plasma_frequency_eV": 6.84, "highest_plasma_frequency_eV": 7.73, "resistivity_times_mean_free_path_along_best_axis_1e-16_ohm_m2": 6.0, "resistivity_times_mean_free_path_along_worst_axis_1e-16_ohm_m2": 7.71}, "ground_state": {"method": "r²SCAN", "program": "dft", "energy_above_hull_meV_per_atom": 3, "magnetic_order": "none"}, "notes_on_the_results": {"notes": ["The plasma frequency is 7.73 eV along a, 7.42 along b and 6.84 along c, with a root mean square of 7.34. On their own k-mesh, these sums have 0.62 states per eV and atom at the Fermi level.", "The resistivity times λ is 6.00 × 10⁻¹⁶ Ω m² along a, 6.67 along b and 7.71 along c, with a harmonic mean of 6.72."]}, "run_times": {"this_property": ["r²SCAN single point with band energies (8 atoms, 420 k-points, bands at 120 k-points): 14 s on 4 vCPUs (AMD EPYC).", "r²SCAN single point with band energies, 12 runs (8 atoms, 420 k-points): from 9 s (bands at 306 k-points) to 20 s (bands at 1,334 k-points) on 16 vCPUs (AMD EPYC), summing to 2.9 min.", "BoltzTraP2, band interpolation and Boltzmann transport, 4 runs (8 atoms): from 10 s (10 bands, 120 irreducible k-points) to 22 s (11 bands, 2,004 irreducible k-points) on 4 vCPUs (AMD EPYC), summing to 60 s.", "BoltzTraP2, band interpolation and Boltzmann transport (8 atoms, 11 bands, 5,336 irreducible k-points): 2.6 min on 32 vCPUs (AMD EPYC).", "Together these used 2.2 vCPU-hours."]}}